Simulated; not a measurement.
{"series": "The ions of BEt2X, in the gas", "what_changes": "the ligand X", "about": "These values are gathered from the members' own records, and the series may have further members that aren't given here. A pair of members is compared in the methods that have both. The methods disagree on it if two put it in opposite orders, each by more than any stated margin, and it's otherwise too close to tell if one is within that margin. Signs are counted likewise. A percentage is null where the mean size is within the margin. Agreement between methods doesn't show that they're right.", "quantities": [{"quantity": "the vertical ionisation energy, in eV", "methods_and_checks": ["Single points in PySCF, in a triple-zeta basis with diffuse functions (quadruple zeta for CCSD(T)), on ωB97X-D3(BJ) structures, with a shared spin–orbit shift and, unless the value is vertical, zero-point energy. A member may never have been made. The check that follows covers only the members that are marked as within it. On 58 measured vertical ionisation energies of main-group molecules (all closed-shell, and mostly halides, hydrides and organics), ωB97M-V is off by a mean of 0.14 eV (1.3%), which passes the limit of 3% that was set beforehand, as do its trends."], "members": [{"member": "BHEt2 (X = H)", "note": "It's within the check.", "ωB97M-V": 10.49, "PBE0-D3(BJ)": 10.17, "r²SCAN-D4": 9.91, "B2GP-PLYP-D3(BJ)": 10.47, "CCSD(T)": 10.66}, {"member": "BEt3 (X = Et)", "note": "It's within the check.", "ωB97M-V": 10.03, "PBE0-D3(BJ)": 9.7, "r²SCAN-D4": 9.42, "B2GP-PLYP-D3(BJ)": 10.0, "CCSD(T)": 10.19}, {"member": "BEt2Cl (X = Cl)", "note": "It's within the check.", "ωB97M-V": 10.31, "PBE0-D3(BJ)": 9.99, "r²SCAN-D4": 9.72, "B2GP-PLYP-D3(BJ)": 10.27, "CCSD(T)": 10.47}], "agreement": {"margin": 0.05, "all methods": {"on_each_member's_sign": {"agree": 3, "disagree": 0}, "on_each_pair's_order": {"agree": 3, "disagree": 0}}, "PBE0-D3(BJ) against ωB97M-V": {"on_each_member's_sign": {"agree": 3, "disagree": 0}, "on_each_pair's_order": {"agree": 3, "disagree": 0}, "mean_difference": -0.323, "mean_absolute_difference_as_percent_of_the_mean_size": 3.1, "mean_absolute_difference_in_changes_between_members_as_percent_of_their_mean_size": 2.2}, "r²SCAN-D4 against ωB97M-V": {"on_each_member's_sign": {"agree": 3, "disagree": 0}, "on_each_pair's_order": {"agree": 3, "disagree": 0}, "mean_difference": -0.593, "mean_absolute_difference_as_percent_of_the_mean_size": 5.8, "mean_absolute_difference_in_changes_between_members_as_percent_of_their_mean_size": 6.5}, "B2GP-PLYP-D3(BJ) against ωB97M-V": {"on_each_member's_sign": {"agree": 3, "disagree": 0}, "on_each_pair's_order": {"agree": 3, "disagree": 0}, "mean_difference": -0.03, "mean_absolute_difference_as_percent_of_the_mean_size": 0.3, "mean_absolute_difference_in_changes_between_members_as_percent_of_their_mean_size": 4.3}, "CCSD(T) against ωB97M-V": {"on_each_member's_sign": {"agree": 3, "disagree": 0}, "on_each_pair's_order": {"agree": 3, "disagree": 0}, "mean_difference": 0.163, "mean_absolute_difference_as_percent_of_the_mean_size": 1.6, "mean_absolute_difference_in_changes_between_members_as_percent_of_their_mean_size": 2.2}}}, {"quantity": "the adiabatic ionisation energy, in eV", "methods_and_checks": ["Single points in PySCF, in a triple-zeta basis with diffuse functions (quadruple zeta for CCSD(T)), on ωB97X-D3(BJ) structures, with a shared spin–orbit shift and, unless the value is vertical, zero-point energy. A member may never have been made. Each ion has the lowest form that any start reached. Other isomers weren't searched for, and may lie lower. The check that follows covers only the members that are marked as within it. On 34 measured adiabatic ionisation energies of main-group molecules (mostly small hydrides, halides and alkyls, and none of Ga, In, Sn or Zn), ωB97M-V is off by a mean of 0.16 eV (1.6%), which passes the limit of 3% that was set beforehand, as do its trends."], "members": [{"member": "BHEt2 (X = H)", "note": "It's within the check.", "ωB97M-V": 9.57, "PBE0-D3(BJ)": 9.33, "r²SCAN-D4": 9.16, "B2GP-PLYP-D3(BJ)": 9.54, "CCSD(T)": 9.69}, {"member": "BEt3 (X = Et)", "note": "It's within the check.", "ωB97M-V": 9.11, "PBE0-D3(BJ)": 8.9, "r²SCAN-D4": 8.73, "B2GP-PLYP-D3(BJ)": 9.09, "CCSD(T)": 9.23}, {"member": "BEt2Cl (X = Cl)", "note": "It's within the check.", "ωB97M-V": 9.67, "PBE0-D3(BJ)": 9.4, "r²SCAN-D4": 9.22, "B2GP-PLYP-D3(BJ)": 9.62, "CCSD(T)": 9.8}], "agreement": {"margin": 0.05, "all methods": {"on_each_member's_sign": {"agree": 3, "disagree": 0}, "on_each_pair's_order": {"agree": 3, "disagree": 0}}, "PBE0-D3(BJ) against ωB97M-V": {"on_each_member's_sign": {"agree": 3, "disagree": 0}, "on_each_pair's_order": {"agree": 3, "disagree": 0}, "mean_difference": -0.24, "mean_absolute_difference_as_percent_of_the_mean_size": 2.5, "mean_absolute_difference_in_changes_between_members_as_percent_of_their_mean_size": 10.7}, "r²SCAN-D4 against ωB97M-V": {"on_each_member's_sign": {"agree": 3, "disagree": 0}, "on_each_pair's_order": {"agree": 3, "disagree": 0}, "mean_difference": -0.413, "mean_absolute_difference_as_percent_of_the_mean_size": 4.4, "mean_absolute_difference_in_changes_between_members_as_percent_of_their_mean_size": 12.5}, "B2GP-PLYP-D3(BJ) against ωB97M-V": {"on_each_member's_sign": {"agree": 3, "disagree": 0}, "on_each_pair's_order": {"agree": 3, "disagree": 0}, "mean_difference": -0.0333, "mean_absolute_difference_as_percent_of_the_mean_size": 0.4, "mean_absolute_difference_in_changes_between_members_as_percent_of_their_mean_size": 5.4}, "CCSD(T) against ωB97M-V": {"on_each_member's_sign": {"agree": 3, "disagree": 0}, "on_each_pair's_order": {"agree": 3, "disagree": 0}, "mean_difference": 0.123, "mean_absolute_difference_as_percent_of_the_mean_size": 1.3, "mean_absolute_difference_in_changes_between_members_as_percent_of_their_mean_size": 1.8}}}, {"quantity": "the peak of the total cross section for ionisation by electrons, in Å²", "methods_and_checks": ["The binary-encounter-Bethe (BEB) model, on PySCF's Hartree–Fock orbitals with its threshold moved to DFT's ionisation energy, or on G₀W₀'s levels from ωB97X-D3(BJ). Both have core potentials beyond Ne. On 13 measured peak cross sections of main-group molecules (etchants, CO2 and halides of Si, Ga, Ge and Sn), BEB on Hartree–Fock's levels is off by a mean of 1.54 Å² (20.6%), and it misses the limits that were set beforehand (20% in values, 50% in their differences, and 85% of those with the right sign). On those 13, BEB on G₀W₀'s levels is off by 22.7%, and misses the limits too. On 7 more (alcohols, oxides of nitrogen and C2H2), which are too few to judge, the two are off by 12.5% and 20.6%, or 16.1% and 19.5% with a rough value for SiMe4."], "members": [{"member": "BHEt2 (X = H)", "BEB on Hartree–Fock's levels": 13.4, "BEB on G₀W₀'s levels": 14.7}, {"member": "BEt3 (X = Et)", "BEB on Hartree–Fock's levels": 18.9, "BEB on G₀W₀'s levels": 20.6}, {"member": "BEt2Cl (X = Cl)", "BEB on Hartree–Fock's levels": 15.8, "BEB on G₀W₀'s levels": 17.5}], "agreement": {"BEB on G₀W₀'s levels against BEB on Hartree–Fock's levels": {"on_each_member's_sign": {"agree": 3, "disagree": 0}, "on_each_pair's_order": {"agree": 3, "disagree": 0}, "mean_difference": 1.57, "mean_absolute_difference_as_percent_of_the_mean_size": 9.8, "mean_absolute_difference_in_changes_between_members_as_percent_of_their_mean_size": 7.3}}}, {"quantity": "the mean static electronic polarisability, in Å³", "methods_and_checks": ["ωB97M-V without its VV10 term, in PySCF, with all electrons in x2c-TZVPPall and diffuse functions. The polarisability is the electronic part alone, from the dipole in small static fields. The check that follows covers only the members that are marked as within it. On 16 measured polarisabilities (of hydrides, halides, three metallocenes and OsO4), ωB97M-V is off by a mean of 0.31 Å³ (3.6%), which passes the limit of 6% that was set beforehand, as do its trends."], "members": [{"member": "BHEt2 (X = H)", "ωB97M-V": 9.89}, {"member": "BEt3 (X = Et)", "ωB97M-V": 13.4}, {"member": "BEt2Cl (X = Cl)", "ωB97M-V": 11.7}]}]}